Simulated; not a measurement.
{"material": "amorphous Ca₀.₆La₀.₄O₁.₂ on 4H-SiC", "family": "amorphous insulators on GaN and silicon carbide", "design": {"channel": "4H-SiC", "host": "Ca", "guest": "La", "share": 0.4, "nitrogen": 0}, "what": "one periodic stack of amorphous Ca₀.₆La₀.₄O₁.₂ and 4H-SiC(0001), with two interfaces", "formula": "Ca27La18C120H24O66Si120", "method": "Quenched from the melt with the learned potential PET-MAD, and partly relaxed in r²SCAN with the channel's inner planes held. The barriers use this stack's line-up, HSE06 edges for the channel, and dielectric-dependent PBE0 edges for the vibrating glass. The channel is two mirrored halves, whose backs are capped with hydrogen and face each other across a gap.", "check_against_measurements": {"summary": "Barriers for holes were compared with 18 photoemission values from three groups, mostly of simple oxides on GaN. A change of insulator within one group's values was 0.63 eV off, against 1.03 eV for predicting no change, but among the metal oxides alone it was hardly better than predicting no change. Barriers for electrons failed the same check (1.6 eV off, no better than no change), and oxynitrides, the interface's own dipole and the other properties are unchecked.", "properties": {"barrier for holes": {"bar": "missed, with an error in a change of 0.63 eV, where 0.5 was allowed and predicting no change gives 1.03", "least_change_taken_as_resolved": "0.65 eV"}}, "failed": {"barrier for electrons": "an error in a change of 1.63 eV, against a bar of 0.50 and 1.60 for predicting no change"}}, "known_limit": "Against 12 measured cases on GaN and SiC, ten of this method's conduction edges were within about 0.8 eV, as often high as low. MgO's was about 3 eV too low, and that of an oxide of Al and Ti 1.5 eV too high. So a change in the barrier for electrons between insulators was no better than predicting none.", "caveats": ["By our own rule, a cell is partly crystallised if its cations' strongest Bragg peak is over half a perfect crystal's. Glassy ones have 0.15 to 0.4 of it, and some lie between.", "The hybrid's gaps of these glasses can miss those of real films by about 2 eV either way. Silica's is 9.9 eV against a measured 8.9 (Afanas'ev and Stesmans, 2000), and MgO's barriers on GaN are 2.3 eV for holes and 0.1 for electrons, against a measured 1.2 and 2.8 (Supardan and colleagues, 2019)."], "quench_ps": 13.8, "partly_crystallised": false, "strongest_bragg_peak_of_the_cations": 0.268, "barriers_ev": {"electrons": -0.602, "holes": 2.151}, "r2scan_gap_at_one_k_point_ev": 0.624, "largest_force_left_ev_angstrom": 0.034, "structure_from_learned_potential": {"lattice_angstrom": [[9.228, 5.328, 0.0], [-9.228, 5.328, 0.0], [0.0, 0.0, 52.241]], "sites_fractional": [["Si", 0.9959, 0.503, 0.5264], ["Si", 0.1681, 0.838, 0.5243], ["Si", 0.9992, 0.0001, 0.525], ["Si", 0.169, 0.3335, 0.5256], ["Si", 0.3248, 0.6605, 0.5241], ["Si", 0.3327, 0.1696, 0.5262], ["Si", 0.5012, 0.5105, 0.5258], ["Si", 0.6661, 0.8389, 0.5254], ["Si", 0.4912, 0.9919, 0.5247], ["Si", 0.6654, 0.3356, 0.5266], ["Si", 0.8356, 0.6686, 0.5257], ["Si", 0.8368, 0.1696, 0.5155], ["C", 0.1614, 0.6664, 0.5124], ["C", 0.3349, 0.0051, 0.5122], ["C", 0.1657, 0.1667, 0.513], ["C", 0.3311, 0.498, 0.5121], ["C", 0.4964, 0.83, 0.5125], ["C", 0.5005, 0.3376, 0.5141], ["C", 0.6701, 0.6736, 0.5132], ["C", 0.8333, 0.0005, 0.5116], ["C", 0.6647, 0.1653, 0.5137], ["C", 0.8302, 0.4988, 0.5131], ["C", 0.9995, 0.8352, 0.5124], ["C", 0.0033, 0.3387, 0.5129], ["Si", 0.1651, 0.6666, 0.4766], ["Si", 0.3333, 0.0009, 0.4765], ["Si", 0.1673, 0.1667, 0.4768], ["Si", 0.3332, 0.4992, 0.4765], ["Si", 0.4988, 0.8319, 0.4766], ["Si", 0.5002, 0.3346, 0.4773], ["Si", 0.667, 0.6677, 0.477], ["Si", 0.8333, 0.9986, 0.4754], ["Si", 0.6651, 0.1665, 0.476], ["Si", 0.8326, 0.5003, 0.477], ["Si", 0.9999, 0.8335, 0.4766], ["Si", 0.0021, 0.3358, 0.4759], ["C", 0.1667, 0.5, 0.4644], ["C", 0.3333, 0.8333, 0.4644], ["C", 0.1667, 1.0, 0.4644], ["C", 0.3333, 0.3333, 0.4644], ["C", 0.5, 0.6667, 0.4644], ["C", 0.5, 0.1667, 0.4644], ["C", 0.6667, 0.5, 0.4644], ["C", 0.8333, 0.8333, 0.4644], ["C", 0.6667, 1.0, 0.4644], ["C", 0.8333, 0.3333, 0.4644], ["C", 0.0, 0.6667, 0.4644], ["C", 0.0, 0.1667, 0.4644], ["Si", 0.1667, 0.5, 0.4282], ["Si", 0.3333, 0.8333, 0.4282], ["Si", 0.1667, 1.0, 0.4282], ["Si", 0.3333, 0.3333, 0.4282], ["Si", 0.5, 0.6667, 0.4282], ["Si", 0.5, 0.1667, 0.4282], ["Si", 0.6667, 0.5, 0.4282], ["Si", 0.8333, 0.8333, 0.4282], ["Si", 0.6667, 1.0, 0.4282], ["Si", 0.8333, 0.3333, 0.4282], ["Si", 0.0, 0.6667, 0.4282], ["Si", 0.0, 0.1667, 0.4282], ["C", 0.1667, 0.6667, 0.4161], ["C", 0.3333, 0.0, 0.4161], ["C", 0.1667, 0.1667, 0.4161], ["C", 0.3333, 0.5, 0.4161], ["C", 0.5, 0.8333, 0.4161], ["C", 0.5, 0.3333, 0.4161], ["C", 0.6667, 0.6667, 0.4161], ["C", 0.8333, 0.0, 0.4161], ["C", 0.6667, 0.1667, 0.4161], ["C", 0.8333, 0.5, 0.4161], ["C", 0.0, 0.8333, 0.4161], ["C", 0.0, 0.3333, 0.4161], ["Si", 0.1667, 0.6667, 0.38], ["Si", 0.3333, 0.0, 0.38], ["Si", 0.1667, 0.1667, 0.38], ["Si", 0.3333, 0.5, 0.38], ["Si", 0.5, 0.8333, 0.38], ["Si", 0.5, 0.3333, 0.38], ["Si", 0.6667, 0.6667, 0.38], ["Si", 0.8333, 0.0, 0.38], ["Si", 0.6667, 0.1667, 0.38], ["Si", 0.8333, 0.5, 0.38], ["Si", 0.0, 0.8333, 0.38], ["Si", 0.0, 0.3333, 0.38], ["C", 1.0, 0.5, 0.368], ["C", 0.1667, 0.8333, 0.368], ["C", 0.0, 0.0, 0.368], ["C", 0.1667, 0.3333, 0.368], ["C", 0.3333, 0.6667, 0.368], ["C", 0.3333, 0.1667, 0.368], ["C", 0.5, 0.5, 0.368], ["C", 0.6667, 0.8333, 0.368], ["C", 0.5, 1.0, 0.368], ["C", 0.6667, 0.3333, 0.368], ["C", 0.8333, 0.6667, 0.368], ["C", 0.8333, 0.1667, 0.368], ["Si", 1.0, 0.5, 0.3318], ["Si", 0.1667, 0.8333, 0.3318], ["Si", 0.0, 0.0, 0.3318], ["Si", 0.1667, 0.3333, 0.3318], ["Si", 0.3333, 0.6667, 0.3318], ["Si", 0.3333, 0.1667, 0.3318], ["Si", 0.5, 0.5, 0.3318], ["Si", 0.6667, 0.8333, 0.3318], ["Si", 0.5, 1.0, 0.3318], ["Si", 0.6667, 0.3333, 0.3318], ["Si", 0.8333, 0.6667, 0.3318], ["Si", 0.8333, 0.1667, 0.3318], ["C", 0.1667, 0.6667, 0.3197], ["C", 0.3333, 0.0, 0.3197], ["C", 0.1667, 0.1667, 0.3197], ["C", 0.3333, 0.5, 0.3197], ["C", 0.5, 0.8333, 0.3197], ["C", 0.5, 0.3333, 0.3197], ["C", 0.6667, 0.6667, 0.3197], ["C", 0.8333, 0.0, 0.3197], ["C", 0.6667, 0.1667, 0.3197], ["C", 0.8333, 0.5, 0.3197], ["C", 0.0, 0.8333, 0.3197], ["C", 0.0, 0.3333, 0.3197], ["H", 0.1667, 0.6667, 0.2992], ["H", 0.3333, 0.0, 0.2992], ["H", 0.1667, 0.1667, 0.2992], ["H", 0.3333, 0.5, 0.2992], ["H", 0.5, 0.8333, 0.2992], ["H", 0.5, 0.3333, 0.2992], ["H", 0.6667, 0.6667, 0.2992], ["H", 0.8333, 0.0, 0.2992], ["H", 0.6667, 0.1667, 0.2992], ["H", 0.8333, 0.5, 0.2992], ["H", 0.0, 0.8333, 0.2992], ["H", 0.0, 0.3333, 0.2992], ["Si", 0.9978, 0.4996, 0.9999], ["Si", 0.1654, 0.8327, 0.9989], ["Si", 0.0068, 0.0027, 0.9987], ["Si", 0.1658, 0.3321, 0.9996], ["Si", 0.3313, 0.6672, 0.9994], ["Si", 0.3375, 0.1736, 0.9983], ["Si", 0.4989, 0.5056, 0.9978], ["Si", 0.6691, 0.8354, 0.9983], ["Si", 0.5032, 0.0015, 0.9982], ["Si", 0.6678, 0.3407, 0.9995], ["Si", 0.8333, 0.6695, 0.9983], ["Si", 0.8351, 0.1677, 0.0069], ["C", 0.1651, 0.6667, 0.0119], ["C", 0.3359, 0.0026, 0.0104], ["C", 0.1695, 0.1683, 0.0118], ["C", 0.3312, 0.5007, 0.0117], ["C", 0.5019, 0.8352, 0.0111], ["C", 0.5011, 0.3381, 0.0115], ["C", 0.6675, 0.67, 0.0112], ["C", 0.8365, 0.0007, 0.0116], ["C", 0.6674, 0.1696, 0.0115], ["C", 0.8341, 0.5035, 0.012], ["C", 0.0005, 0.8347, 0.0116], ["C", 0.001, 0.3351, 0.0129], ["Si", 0.1663, 0.667, 0.0479], ["Si", 0.3335, 0.0003, 0.0473], ["Si", 0.1679, 0.1668, 0.0478], ["Si", 0.3335, 0.5001, 0.0477], ["Si", 0.4999, 0.8331, 0.0475], ["Si", 0.4999, 0.3347, 0.0476], ["Si", 0.6664, 0.6668, 0.0474], ["Si", 0.8339, 0.9989, 0.0485], ["Si", 0.6658, 0.1671, 0.0486], ["Si", 0.8334, 0.5015, 0.0479], ["Si", 0.0003, 0.8334, 0.0476], ["Si", 0.001, 0.3345, 0.0491], ["C", 0.1667, 0.5, 0.0601], ["C", 0.3333, 0.8333, 0.0601], ["C", 0.1667, 1.0, 0.0601], ["C", 0.3333, 0.3333, 0.0601], ["C", 0.5, 0.6667, 0.0601], ["C", 0.5, 0.1667, 0.0601], ["C", 0.6667, 0.5, 0.0601], ["C", 0.8333, 0.8333, 0.0601], ["C", 0.6667, 1.0, 0.0601], ["C", 0.8333, 0.3333, 0.0601], ["C", 0.0, 0.6667, 0.0601], ["C", 0.0, 0.1667, 0.0601], ["Si", 0.1667, 0.5, 0.0964], ["Si", 0.3333, 0.8333, 0.0964], ["Si", 0.1667, 1.0, 0.0964], ["Si", 0.3333, 0.3333, 0.0964], ["Si", 0.5, 0.6667, 0.0964], ["Si", 0.5, 0.1667, 0.0964], ["Si", 0.6667, 0.5, 0.0964], ["Si", 0.8333, 0.8333, 0.0964], ["Si", 0.6667, 1.0, 0.0964], ["Si", 0.8333, 0.3333, 0.0964], ["Si", 0.0, 0.6667, 0.0964], ["Si", 0.0, 0.1667, 0.0964], ["C", 0.1667, 0.6667, 0.1085], ["C", 0.3333, 0.0, 0.1085], ["C", 0.1667, 0.1667, 0.1085], ["C", 0.3333, 0.5, 0.1085], ["C", 0.5, 0.8333, 0.1085], ["C", 0.5, 0.3333, 0.1085], ["C", 0.6667, 0.6667, 0.1085], ["C", 0.8333, 0.0, 0.1085], ["C", 0.6667, 0.1667, 0.1085], ["C", 0.8333, 0.5, 0.1085], ["C", 0.0, 0.8333, 0.1085], ["C", 0.0, 0.3333, 0.1085], ["Si", 0.1667, 0.6667, 0.1446], ["Si", 0.3333, 0.0, 0.1446], ["Si", 0.1667, 0.1667, 0.1446], ["Si", 0.3333, 0.5, 0.1446], ["Si", 0.5, 0.8333, 0.1446], ["Si", 0.5, 0.3333, 0.1446], ["Si", 0.6667, 0.6667, 0.1446], ["Si", 0.8333, 0.0, 0.1446], ["Si", 0.6667, 0.1667, 0.1446], ["Si", 0.8333, 0.5, 0.1446], ["Si", 0.0, 0.8333, 0.1446], ["Si", 0.0, 0.3333, 0.1446], ["C", 1.0, 0.5, 0.1565], ["C", 0.1667, 0.8333, 0.1565], ["C", 0.0, 0.0, 0.1565], ["C", 0.1667, 0.3333, 0.1565], ["C", 0.3333, 0.6667, 0.1565], ["C", 0.3333, 0.1667, 0.1565], ["C", 0.5, 0.5, 0.1565], ["C", 0.6667, 0.8333, 0.1565], ["C", 0.5, 1.0, 0.1565], ["C", 0.6667, 0.3333, 0.1565], ["C", 0.8333, 0.6667, 0.1565], ["C", 0.8333, 0.1667, 0.1565], ["Si", 1.0, 0.5, 0.1928], ["Si", 0.1667, 0.8333, 0.1928], ["Si", 0.0, 0.0, 0.1928], ["Si", 0.1667, 0.3333, 0.1928], ["Si", 0.3333, 0.6667, 0.1928], ["Si", 0.3333, 0.1667, 0.1928], ["Si", 0.5, 0.5, 0.1928], ["Si", 0.6667, 0.8333, 0.1928], ["Si", 0.5, 1.0, 0.1928], ["Si", 0.6667, 0.3333, 0.1928], ["Si", 0.8333, 0.6667, 0.1928], ["Si", 0.8333, 0.1667, 0.1928], ["C", 0.1667, 0.6667, 0.2049], ["C", 0.3333, 0.0, 0.2049], ["C", 0.1667, 0.1667, 0.2049], ["C", 0.3333, 0.5, 0.2049], ["C", 0.5, 0.8333, 0.2049], ["C", 0.5, 0.3333, 0.2049], ["C", 0.6667, 0.6667, 0.2049], ["C", 0.8333, 0.0, 0.2049], ["C", 0.6667, 0.1667, 0.2049], ["C", 0.8333, 0.5, 0.2049], ["C", 0.0, 0.8333, 0.2049], ["C", 0.0, 0.3333, 0.2049], ["H", 0.1667, 0.6667, 0.2253], ["H", 0.3333, 0.0, 0.2253], ["H", 0.1667, 0.1667, 0.2253], ["H", 0.3333, 0.5, 0.2253], ["H", 0.5, 0.8333, 0.2253], ["H", 0.5, 0.3333, 0.2253], ["H", 0.6667, 0.6667, 0.2253], ["H", 0.8333, 0.0, 0.2253], ["H", 0.6667, 0.1667, 0.2253], ["H", 0.8333, 0.5, 0.2253], ["H", 0.0, 0.8333, 0.2253], ["H", 0.0, 0.3333, 0.2253], ["La", 0.777, 0.3884, 0.6017], ["Ca", 0.8502, 0.8523, 0.941], ["O", 0.2282, 0.3815, 0.9112], ["O", 0.5884, 0.127, 0.6048], ["La", 0.8839, 0.3918, 0.8282], ["Ca", 0.3528, 0.4061, 0.7585], ["O", 0.9084, 0.215, 0.5991], ["O", 0.3415, 0.183, 0.967], ["Ca", 0.4741, 0.7773, 0.5805], ["La", 0.0416, 0.9533, 0.8813], ["O", 0.4324, 0.1992, 0.8543], ["O", 0.2369, 0.4658, 0.6229], ["La", 0.0969, 0.1516, 0.5888], ["O", 0.3069, 0.6423, 0.5544], ["Ca", 0.4979, 0.8187, 0.9444], ["O", 0.3746, 0.8643, 0.9126], ["O", 0.3282, 0.3593, 0.8001], ["Ca", 0.511, 0.1797, 0.6463], ["Ca", 0.7999, 0.2757, 0.9468], ["O", 0.4499, 0.5856, 0.7304], ["O", 0.6798, 0.5462, 0.609], ["O", 0.1588, 0.2552, 0.8555], ["O", 0.6496, 0.2593, 0.9147], ["Ca", 0.041, 0.7035, 0.5833], ["O", 0.8167, 0.9011, 0.8531], ["O", 0.5411, 0.391, 0.6652], ["Ca", 0.3702, 0.3419, 0.8836], ["O", 0.2992, 0.1223, 0.909], ["O", 0.1026, 0.572, 0.6732], ["O", 0.6839, 0.8516, 0.9672], ["O", 0.0785, 0.9189, 0.6006], ["Ca", 0.7182, 0.123, 0.569], ["O", 0.6571, 0.2159, 0.8146], ["Ca", 0.5349, 0.3801, 0.9409], ["O", 0.0662, 0.1682, 0.6575], ["O", 0.4945, 0.5126, 0.9673], ["La", 0.6576, 0.6812, 0.6435], ["O", 0.9906, 0.5354, 0.6182], ["O", 0.4918, 0.9848, 0.5558], ["O", 0.5057, 0.536, 0.5562], ["Ca", 0.995, 0.6535, 0.9433], ["O", 0.0331, 0.3111, 0.8079], ["Ca", 0.4971, 0.4371, 0.7064], ["O", 0.7572, 0.5095, 0.8459], ["La", 0.0523, 0.9448, 0.6433], ["O", 0.5181, 0.0089, 0.967], ["La", 0.1123, 0.1508, 0.8004], ["La", 0.0803, 0.1375, 0.7108], ["Ca", 0.8805, 0.5244, 0.6606], ["O", 0.5448, 0.8059, 0.6228], ["O", 0.99, 0.481, 0.969], ["O", 0.3285, 0.1747, 0.5575], ["La", 0.6975, 0.0188, 0.8405], ["O", 0.8366, 0.6729, 0.9672], ["O", 0.3414, 0.8, 0.7134], ["Ca", 0.2456, 0.7361, 0.8774], ["O", 0.254, 0.3442, 0.698], ["O", 0.185, 0.8854, 0.8608], ["Ca", 0.2558, 0.5582, 0.7025], ["O", 0.8491, 0.6687, 0.5564], ["O", 0.2651, 0.0511, 0.7935], ["O", 0.1487, 0.1727, 0.7543], ["O", 0.1815, 0.8549, 0.5545], ["O", 0.2726, 0.7625, 0.5992], ["Ca", 0.1786, 0.4924, 0.9432], ["Ca", 0.807, 0.8001, 0.5831], ["O", 0.9736, 0.4487, 0.9171], ["La", 0.307, 0.7168, 0.6402], ["O", 0.603, 0.4987, 0.8996], ["O", 0.7673, 0.2818, 0.6456], ["O", 0.4657, 0.8989, 0.8521], ["La", 0.3155, 0.3547, 0.6512], ["O", 0.979, 0.0006, 0.5557], ["Ca", 0.1914, 0.8286, 0.6905], ["O", 0.01, 0.0046, 0.9679], ["Ca", 0.3299, 0.9976, 0.9451], ["O", 0.663, 0.3173, 0.5578], ["Ca", 0.5341, 0.7887, 0.7117], ["O", 0.4596, 0.2915, 0.7408], ["O", 0.1607, 0.8257, 0.9678], ["Ca", 0.4885, 0.3773, 0.5824], ["O", 0.4721, 0.5129, 0.8479], ["La", 0.2539, 0.4696, 0.8333], ["O", 0.1596, 0.3267, 0.5567], ["O", 0.9628, 0.0644, 0.9116], ["Ca", 0.7305, 0.0464, 0.6272], ["Ca", 0.6793, 0.6617, 0.8658], ["O", 0.3262, 0.6702, 0.9684], ["O", 0.0959, 0.5148, 0.8572], ["Ca", 0.153, 0.4955, 0.584], ["La", 0.0161, 0.2848, 0.8888], ["O", 0.8364, 0.9045, 0.6237], ["La", 0.7995, 0.4737, 0.8915], ["O", 0.1758, 0.0018, 0.7121], ["O", 0.4561, 0.6409, 0.6732], ["La", 0.3201, 0.0687, 0.751], ["O", 0.8008, 0.2285, 0.8631], ["O", 0.8861, 0.7355, 0.6641], ["O", 0.6715, 0.3412, 0.9687], ["O", 0.1437, 0.321, 0.969], ["Ca", 0.3406, 0.9911, 0.8302], ["Ca", 0.0078, 0.347, 0.641], ["La", 0.3371, 0.0053, 0.5891], ["O", 0.9276, 0.7388, 0.906], ["O", 0.986, 0.4936, 0.5575], ["O", 0.3324, 0.2169, 0.6153], ["La", 0.4742, 0.0846, 0.8893], ["Ca", 0.1616, 0.1791, 0.9398], ["O", 0.2966, 0.9404, 0.6523], ["La", 0.5368, 0.357, 0.8238], ["O", 0.6793, 0.8716, 0.5564]]}, "structure_after_r2scan": {"lattice_angstrom": [[9.228, 5.328, 0.0], [-9.228, 5.328, 0.0], [0.0, 0.0, 52.241]], "sites_fractional": [["Si", 0.9959, 0.5003, 0.5263], ["Si", 0.168, 0.8352, 0.5245], ["Si", 0.001, 0.001, 0.5248], ["Si", 0.1698, 0.3324, 0.5251], ["Si", 0.3242, 0.6596, 0.5238], ["Si", 0.3329, 0.1672, 0.5263], ["Si", 0.5, 0.5081, 0.5264], ["Si", 0.6661, 0.8352, 0.5251], ["Si", 0.4927, 0.9907, 0.5242], ["Si", 0.6665, 0.3333, 0.5267], ["Si", 0.8355, 0.6673, 0.5262], ["Si", 0.8367, 0.1691, 0.5153], ["C", 0.161, 0.6649, 0.5123], ["C", 0.3345, 0.0029, 0.5125], ["C", 0.1671, 0.166, 0.5129], ["C", 0.3322, 0.4976, 0.5121], ["C", 0.497, 0.8283, 0.5124], ["C", 0.5007, 0.3362, 0.5147], ["C", 0.6694, 0.6702, 0.5136], ["C", 0.8334, 0.9998, 0.5119], ["C", 0.665, 0.1645, 0.5133], ["C", 0.8307, 0.4981, 0.5135], ["C", 0.9996, 0.8343, 0.5129], ["C", 0.0034, 0.3371, 0.5128], ["Si", 0.1648, 0.6663, 0.4766], ["Si", 0.3331, 0.0003, 0.4766], ["Si", 0.1678, 0.1665, 0.4768], ["Si", 0.3337, 0.4991, 0.4765], ["Si", 0.4987, 0.8312, 0.4765], ["Si", 0.5002, 0.3347, 0.4776], ["Si", 0.6667, 0.6669, 0.4771], ["Si", 0.8332, 0.9985, 0.4753], ["Si", 0.6652, 0.1664, 0.4757], ["Si", 0.8328, 0.5005, 0.4771], ["Si", 0.0002, 0.8333, 0.4768], ["Si", 0.0021, 0.3356, 0.4756], ["C", 0.1667, 0.5, 0.4644], ["C", 0.3333, 0.8333, 0.4644], ["C", 0.1667, 1.0, 0.4644], ["C", 0.3333, 0.3333, 0.4644], ["C", 0.5, 0.6667, 0.4644], ["C", 0.5, 0.1667, 0.4644], ["C", 0.6667, 0.5, 0.4644], ["C", 0.8333, 0.8333, 0.4644], ["C", 0.6667, 1.0, 0.4644], ["C", 0.8333, 0.3333, 0.4644], ["C", 0.0, 0.6667, 0.4644], ["C", 0.0, 0.1667, 0.4644], ["Si", 0.1667, 0.5, 0.4282], ["Si", 0.3333, 0.8333, 0.4282], ["Si", 0.1667, 1.0, 0.4282], ["Si", 0.3333, 0.3333, 0.4282], ["Si", 0.5, 0.6667, 0.4282], ["Si", 0.5, 0.1667, 0.4282], ["Si", 0.6667, 0.5, 0.4282], ["Si", 0.8333, 0.8333, 0.4282], ["Si", 0.6667, 1.0, 0.4282], ["Si", 0.8333, 0.3333, 0.4282], ["Si", 0.0, 0.6667, 0.4282], ["Si", 0.0, 0.1667, 0.4282], ["C", 0.1667, 0.6667, 0.4161], ["C", 0.3333, 0.0, 0.4161], ["C", 0.1667, 0.1667, 0.4161], ["C", 0.3333, 0.5, 0.4161], ["C", 0.5, 0.8333, 0.4161], ["C", 0.5, 0.3333, 0.4161], ["C", 0.6667, 0.6667, 0.4161], ["C", 0.8333, 0.0, 0.4161], ["C", 0.6667, 0.1667, 0.4161], ["C", 0.8333, 0.5, 0.4161], ["C", 0.0, 0.8333, 0.4161], ["C", 0.0, 0.3333, 0.4161], ["Si", 0.1667, 0.6667, 0.38], ["Si", 0.3333, 0.0, 0.38], ["Si", 0.1667, 0.1667, 0.38], ["Si", 0.3333, 0.5, 0.38], ["Si", 0.5, 0.8333, 0.38], ["Si", 0.5, 0.3333, 0.38], ["Si", 0.6667, 0.6667, 0.38], ["Si", 0.8333, 0.0, 0.38], ["Si", 0.6667, 0.1667, 0.38], ["Si", 0.8333, 0.5, 0.38], ["Si", 0.0, 0.8333, 0.38], ["Si", 0.0, 0.3333, 0.38], ["C", 1.0, 0.5, 0.368], ["C", 0.1667, 0.8333, 0.368], ["C", 0.0, 0.0, 0.368], ["C", 0.1667, 0.3333, 0.368], ["C", 0.3333, 0.6667, 0.368], ["C", 0.3333, 0.1667, 0.368], ["C", 0.5, 0.5, 0.368], ["C", 0.6667, 0.8333, 0.368], ["C", 0.5, 1.0, 0.368], ["C", 0.6667, 0.3333, 0.368], ["C", 0.8333, 0.6667, 0.368], ["C", 0.8333, 0.1667, 0.368], ["Si", 1.0, 0.5, 0.3318], ["Si", 0.1667, 0.8333, 0.3318], ["Si", 0.0, 0.0, 0.3318], ["Si", 0.1667, 0.3333, 0.3318], ["Si", 0.3333, 0.6667, 0.3318], ["Si", 0.3333, 0.1667, 0.3318], ["Si", 0.5, 0.5, 0.3318], ["Si", 0.6667, 0.8333, 0.3318], ["Si", 0.5, 1.0, 0.3318], ["Si", 0.6667, 0.3333, 0.3318], ["Si", 0.8333, 0.6667, 0.3318], ["Si", 0.8333, 0.1667, 0.3318], ["C", 0.1667, 0.6667, 0.3197], ["C", 0.3333, 0.0, 0.3197], ["C", 0.1667, 0.1667, 0.3197], ["C", 0.3333, 0.5, 0.3197], ["C", 0.5, 0.8333, 0.3197], ["C", 0.5, 0.3333, 0.3197], ["C", 0.6667, 0.6667, 0.3197], ["C", 0.8333, 0.0, 0.3197], ["C", 0.6667, 0.1667, 0.3197], ["C", 0.8333, 0.5, 0.3197], ["C", 0.0, 0.8333, 0.3197], ["C", 0.0, 0.3333, 0.3197], ["H", 0.1667, 0.6667, 0.2992], ["H", 0.3333, 0.0, 0.2992], ["H", 0.1667, 0.1667, 0.2992], ["H", 0.3333, 0.5, 0.2992], ["H", 0.5, 0.8333, 0.2992], ["H", 0.5, 0.3333, 0.2992], ["H", 0.6667, 0.6667, 0.2992], ["H", 0.8333, 0.0, 0.2992], ["H", 0.6667, 0.1667, 0.2992], ["H", 0.8333, 0.5, 0.2992], ["H", 0.0, 0.8333, 0.2992], ["H", 0.0, 0.3333, 0.2992], ["Si", 0.9974, 0.4975, 1.0], ["Si", 0.1624, 0.8289, 0.9992], ["Si", 0.0052, 0.0005, 0.9992], ["Si", 0.1651, 0.3295, 0.9998], ["Si", 0.3299, 0.6642, 0.9998], ["Si", 0.336, 0.1703, 0.9987], ["Si", 0.4982, 0.5028, 0.998], ["Si", 0.6679, 0.8331, 0.999], ["Si", 0.5019, 0.9983, 0.9989], ["Si", 0.6679, 0.3388, 0.9995], ["Si", 0.8323, 0.667, 0.9987], ["Si", 0.8346, 0.1654, 0.0082], ["C", 0.1642, 0.6644, 0.012], ["C", 0.334, 0.9996, 0.0104], ["C", 0.1687, 0.1663, 0.0119], ["C", 0.3307, 0.4983, 0.0117], ["C", 0.5006, 0.8325, 0.0114], ["C", 0.5008, 0.3357, 0.0114], ["C", 0.6664, 0.6674, 0.0113], ["C", 0.8354, 0.9985, 0.012], ["C", 0.6667, 0.1676, 0.0116], ["C", 0.8337, 0.5015, 0.0119], ["C", 0.9991, 0.8327, 0.0118], ["C", 0.0006, 0.3332, 0.0129], ["Si", 0.1658, 0.6665, 0.0479], ["Si", 0.3329, 0.9994, 0.0472], ["Si", 0.1679, 0.1665, 0.0478], ["Si", 0.3333, 0.4994, 0.0476], ["Si", 0.4994, 0.8323, 0.0476], ["Si", 0.5001, 0.3345, 0.0475], ["Si", 0.666, 0.6663, 0.0474], ["Si", 0.8338, 0.9986, 0.0488], ["Si", 0.6658, 0.1669, 0.0488], ["Si", 0.8333, 0.5013, 0.0478], ["Si", 0.0001, 0.8331, 0.0477], ["Si", 0.0011, 0.3343, 0.0492], ["C", 0.1667, 0.5, 0.0601], ["C", 0.3333, 0.8333, 0.0601], ["C", 0.1667, 1.0, 0.0601], ["C", 0.3333, 0.3333, 0.0601], ["C", 0.5, 0.6667, 0.0601], ["C", 0.5, 0.1667, 0.0601], ["C", 0.6667, 0.5, 0.0601], ["C", 0.8333, 0.8333, 0.0601], ["C", 0.6667, 1.0, 0.0601], ["C", 0.8333, 0.3333, 0.0601], ["C", 0.0, 0.6667, 0.0601], ["C", 0.0, 0.1667, 0.0601], ["Si", 0.1667, 0.5, 0.0964], ["Si", 0.3333, 0.8333, 0.0964], ["Si", 0.1667, 1.0, 0.0964], ["Si", 0.3333, 0.3333, 0.0964], ["Si", 0.5, 0.6667, 0.0964], ["Si", 0.5, 0.1667, 0.0964], ["Si", 0.6667, 0.5, 0.0964], ["Si", 0.8333, 0.8333, 0.0964], ["Si", 0.6667, 1.0, 0.0964], ["Si", 0.8333, 0.3333, 0.0964], ["Si", 0.0, 0.6667, 0.0964], ["Si", 0.0, 0.1667, 0.0964], ["C", 0.1667, 0.6667, 0.1085], ["C", 0.3333, 0.0, 0.1085], ["C", 0.1667, 0.1667, 0.1085], ["C", 0.3333, 0.5, 0.1085], ["C", 0.5, 0.8333, 0.1085], ["C", 0.5, 0.3333, 0.1085], ["C", 0.6667, 0.6667, 0.1085], ["C", 0.8333, 0.0, 0.1085], ["C", 0.6667, 0.1667, 0.1085], ["C", 0.8333, 0.5, 0.1085], ["C", 0.0, 0.8333, 0.1085], ["C", 0.0, 0.3333, 0.1085], ["Si", 0.1667, 0.6667, 0.1446], ["Si", 0.3333, 0.0, 0.1446], ["Si", 0.1667, 0.1667, 0.1446], ["Si", 0.3333, 0.5, 0.1446], ["Si", 0.5, 0.8333, 0.1446], ["Si", 0.5, 0.3333, 0.1446], ["Si", 0.6667, 0.6667, 0.1446], ["Si", 0.8333, 0.0, 0.1446], ["Si", 0.6667, 0.1667, 0.1446], ["Si", 0.8333, 0.5, 0.1446], ["Si", 0.0, 0.8333, 0.1446], ["Si", 0.0, 0.3333, 0.1446], ["C", 1.0, 0.5, 0.1565], ["C", 0.1667, 0.8333, 0.1565], ["C", 0.0, 0.0, 0.1565], ["C", 0.1667, 0.3333, 0.1565], ["C", 0.3333, 0.6667, 0.1565], ["C", 0.3333, 0.1667, 0.1565], ["C", 0.5, 0.5, 0.1565], ["C", 0.6667, 0.8333, 0.1565], ["C", 0.5, 1.0, 0.1565], ["C", 0.6667, 0.3333, 0.1565], ["C", 0.8333, 0.6667, 0.1565], ["C", 0.8333, 0.1667, 0.1565], ["Si", 1.0, 0.5, 0.1928], ["Si", 0.1667, 0.8333, 0.1928], ["Si", 0.0, 0.0, 0.1928], ["Si", 0.1667, 0.3333, 0.1928], ["Si", 0.3333, 0.6667, 0.1928], ["Si", 0.3333, 0.1667, 0.1928], ["Si", 0.5, 0.5, 0.1928], ["Si", 0.6667, 0.8333, 0.1928], ["Si", 0.5, 1.0, 0.1928], ["Si", 0.6667, 0.3333, 0.1928], ["Si", 0.8333, 0.6667, 0.1928], ["Si", 0.8333, 0.1667, 0.1928], ["C", 0.1667, 0.6667, 0.2049], ["C", 0.3333, 0.0, 0.2049], ["C", 0.1667, 0.1667, 0.2049], ["C", 0.3333, 0.5, 0.2049], ["C", 0.5, 0.8333, 0.2049], ["C", 0.5, 0.3333, 0.2049], ["C", 0.6667, 0.6667, 0.2049], ["C", 0.8333, 0.0, 0.2049], ["C", 0.6667, 0.1667, 0.2049], ["C", 0.8333, 0.5, 0.2049], ["C", 0.0, 0.8333, 0.2049], ["C", 0.0, 0.3333, 0.2049], ["H", 0.1667, 0.6667, 0.2253], ["H", 0.3333, 0.0, 0.2253], ["H", 0.1667, 0.1667, 0.2253], ["H", 0.3333, 0.5, 0.2253], ["H", 0.5, 0.8333, 0.2253], ["H", 0.5, 0.3333, 0.2253], ["H", 0.6667, 0.6667, 0.2253], ["H", 0.8333, 0.0, 0.2253], ["H", 0.6667, 0.1667, 0.2253], ["H", 0.8333, 0.5, 0.2253], ["H", 0.0, 0.8333, 0.2253], ["H", 0.0, 0.3333, 0.2253], ["La", 0.7889, 0.3583, 0.6006], ["Ca", 0.8465, 0.8456, 0.9422], ["O", 0.2351, 0.3722, 0.9109], ["O", 0.5985, 0.1016, 0.6047], ["La", 0.8954, 0.3741, 0.8277], ["Ca", 0.3616, 0.3952, 0.7575], ["O", 0.9158, 0.1882, 0.5996], ["O", 0.3395, 0.1771, 0.9673], ["Ca", 0.4802, 0.7316, 0.5798], ["La", 0.0292, 0.9311, 0.882], ["O", 0.436, 0.1761, 0.8542], ["O", 0.2454, 0.4321, 0.6201], ["La", 0.1308, 0.161, 0.5879], ["O", 0.3041, 0.6411, 0.554], ["Ca", 0.4965, 0.8152, 0.9456], ["O", 0.3563, 0.8368, 0.9145], ["O", 0.3515, 0.3579, 0.7997], ["Ca", 0.5227, 0.1598, 0.6454], ["Ca", 0.7973, 0.2593, 0.9482], ["O", 0.4829, 0.5789, 0.7298], ["O", 0.6889, 0.5038, 0.6118], ["O", 0.1678, 0.2437, 0.8512], ["O", 0.6458, 0.2188, 0.9155], ["Ca", 0.0382, 0.6896, 0.583], ["O", 0.8134, 0.8819, 0.8546], ["O", 0.5495, 0.3603, 0.6667], ["Ca", 0.371, 0.3193, 0.8827], ["O", 0.2939, 0.1059, 0.91], ["O", 0.1185, 0.5454, 0.6724], ["O", 0.6837, 0.8507, 0.9679], ["O", 0.0829, 0.9107, 0.6002], ["Ca", 0.7235, 0.0934, 0.5684], ["O", 0.6734, 0.1835, 0.8155], ["Ca", 0.5298, 0.3694, 0.942], ["O", 0.0894, 0.1502, 0.6601], ["O", 0.4935, 0.5073, 0.9674], ["La", 0.6744, 0.6571, 0.6426], ["O", 0.0028, 0.5126, 0.6179], ["O", 0.4985, 0.9836, 0.5552], ["O", 0.5013, 0.5303, 0.5573], ["Ca", 0.9874, 0.6427, 0.9432], ["O", 0.0669, 0.333, 0.8055], ["Ca", 0.5201, 0.4161, 0.7075], ["O", 0.7632, 0.4858, 0.8449], ["La", 0.0667, 0.9266, 0.6435], ["O", 0.5178, 0.0054, 0.9676], ["La", 0.1288, 0.1542, 0.804], ["La", 0.0943, 0.1192, 0.7092], ["Ca", 0.8971, 0.5019, 0.6587], ["O", 0.554, 0.7739, 0.6215], ["O", 0.9901, 0.4761, 0.969], ["O", 0.3293, 0.169, 0.558], ["La", 0.6893, 0.9994, 0.8426], ["O", 0.8347, 0.6684, 0.9676], ["O", 0.3645, 0.7755, 0.7098], ["Ca", 0.229, 0.7067, 0.8794], ["O", 0.2792, 0.3266, 0.7005], ["O", 0.1846, 0.8684, 0.8636], ["Ca", 0.2747, 0.5374, 0.7011], ["O", 0.8468, 0.6691, 0.5572], ["O", 0.2655, 0.0365, 0.7961], ["O", 0.1599, 0.1589, 0.754], ["O", 0.1801, 0.8449, 0.555], ["O", 0.28, 0.7446, 0.5994], ["Ca", 0.1812, 0.4879, 0.9431], ["Ca", 0.8394, 0.8269, 0.5827], ["O", 0.9738, 0.4346, 0.9165], ["La", 0.3179, 0.6952, 0.6393], ["O", 0.5986, 0.4611, 0.8993], ["O", 0.7804, 0.2512, 0.6469], ["O", 0.4548, 0.8687, 0.8536], ["La", 0.3352, 0.3384, 0.6515], ["O", 0.9861, 0.0071, 0.5557], ["Ca", 0.2073, 0.8098, 0.6906], ["O", 0.0056, 0.0017, 0.9683], ["Ca", 0.3264, 0.9881, 0.9466], ["O", 0.6646, 0.3124, 0.5579], ["Ca", 0.5581, 0.769, 0.7078], ["O", 0.4752, 0.2807, 0.7432], ["O", 0.1529, 0.818, 0.968], ["Ca", 0.5089, 0.3707, 0.5814], ["O", 0.4825, 0.4912, 0.8484], ["La", 0.2788, 0.4764, 0.8323], ["O", 0.1628, 0.326, 0.5562], ["O", 0.965, 0.0564, 0.9118], ["Ca", 0.7345, 0.0213, 0.6273], ["Ca", 0.6903, 0.6382, 0.8669], ["O", 0.3243, 0.6653, 0.9688], ["O", 0.1043, 0.4946, 0.857], ["Ca", 0.1562, 0.4887, 0.5834], ["La", 0.0276, 0.276, 0.8878], ["O", 0.8453, 0.8847, 0.6271], ["La", 0.7858, 0.4253, 0.8908], ["O", 0.181, 0.9753, 0.7129], ["O", 0.4722, 0.6152, 0.672], ["La", 0.3168, 0.0597, 0.753], ["O", 0.808, 0.2177, 0.864], ["O", 0.9037, 0.7135, 0.6643], ["O", 0.673, 0.3361, 0.9686], ["O", 0.1416, 0.3165, 0.9691], ["Ca", 0.3308, 0.9633, 0.8318], ["Ca", 0.0202, 0.32, 0.6399], ["La", 0.3474, 0.9865, 0.5883], ["O", 0.912, 0.7223, 0.9057], ["O", 0.9851, 0.4859, 0.5576], ["O", 0.3522, 0.1988, 0.616], ["La", 0.4564, 0.0523, 0.8905], ["Ca", 0.1605, 0.1714, 0.9405], ["O", 0.3088, 0.9166, 0.6522], ["La", 0.5415, 0.3341, 0.8235], ["O", 0.6819, 0.8629, 0.5564]]}, "definitions": "The barrier for holes is the channel's valence edge less the insulator's, and that for electrons is the insulator's conduction edge less the channel's. By our own rule, the glass's valence edge passes over one filled level for every 20 anions, which in oxides usually puts it 0.2 to 0.7 eV under the highest, and with nitrogen can put it further. Its conduction edge passes over up to as many empty levels that are spread over fewer than ten atoms.", "run_times": ["r²SCAN and HSE06 on the channel's crystal (8 atoms): 8 s on 16 vCPUs (Intel Xeon).", "melt, quench and vibrations of the glass with PET-MAD, 6 runs (99 atoms): 1,885 to 1,964 s each on 4 vCPUs (AMD EPYC).", "r²SCAN relaxation of the glass in the DFT code, 6 runs (99 atoms): 185 to 927 s each on 16 vCPUs (AMD EPYC, Intel Xeon).", "levels of the glass in the DFT code, once with HSE06 and twice with dielectric-dependent PBE0, 6 runs (99 atoms): 221 to 698 s each on 16 vCPUs (AMD EPYC).", "melt and quench of the insulator on the channel with PET-MAD, 10 runs (279 atoms): 1,130 to 1,645 s each on 16 vCPUs (AMD EPYC, Intel Xeon).", "r²SCAN relaxation of the stack in the DFT code, 10 runs (375 atoms): 328 to 1,493 s each on 16 vCPUs (Intel Xeon)."]}